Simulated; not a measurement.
{"property": "capture of carriers at a defect's level", "host": "bixbyite In₂O₃", "formula": "In2O3", "space_group": "Ia-3", "defect": "Mo on a site of In", "symbol": "Mo_In", "level": "(+2/+1)", "lies_on": "site 2 of In's 2 kinds (6 O at a mean 2.19 Å in the crystal)", "method": "Every value is calculated by DFT, and not measured, in our plane-wave PAW DFT code. Each is under its method's name: the screened hybrid HSE06; DD-r²SCAN, which is r²SCAN with a share of 1/ε∞ = 0.232 of unscreened exact exchange; the middle-range hybrid HISS; or plain r²SCAN, whose gap is too narrow. The cell has 160 sites, on r²SCAN's lattice, with one mean-value k-point and smooth cutoffs centred on 510 eV (HSE06 and HISS) and 540 eV (DD-r²SCAN and r²SCAN). Each charge's start came from a search of many sites, shapes and spins in r²SCAN and HSE06, on an earlier build. HSE06 relaxed those starts. To find two states that a downhill path joins, one charge's structure is then given the other charge and relaxed. Each method relaxed both states at those spins, and followed each along the line through the minima, with closed shells kept unpolarised. Lower electronic states were searched for at both minima's structures, and not at the other points. The points take a looser SCF tolerance than the default, which moved a test's energy by under 0.2 meV. Where the carrier leaves its orbital on the defect, the difference of the two curves is extended as a straight line. Levels have Kumagai and Oba's correction (Phys. Rev. B 89, 195205), and count from that method's own band edges. The ions beyond the cell are added, as a second vibration that a point charge displaces, to the relaxation energies, Huang–Rhys factors, light, barriers and cross-sections. Cross-sections follow Alkauskas, Yan and Van de Walle (Phys. Rev. B 90, 075202), on each method's anharmonic curves. All take HSE06's electron–phonon coupling with the bands within 26 meV of the edge, uncorrected for the cell's charge, and a point charge's Sommerfeld factor at HSE06's harmonic mean mass. That analysis is by our own code. There is no spin–orbit coupling, dispersion term, vibrational entropy or narrowing of the gap by vibrations.", "lab_check": {"result": "This kind missed most of the marks that were set before it was compared with measurements. Only its levels passed. The figures are HSE06's, mostly for Si, Ge and GaN, and no gate oxide or silicon nitride was checked.", "levels": "Passed in HSE06 and DD-r²SCAN, and missed in the other two. 55 of 57 were found, and missed by 0.13 eV on average (10% of the gap), and by up to 0.67. DD-r²SCAN's missed by 0.13, HISS's by 0.18 and r²SCAN's by 0.28. Differences within a host missed by 0.14 eV, which is 90% of their mean size, though those over 0.2 eV had the right sign in 93% of pairs. The only three in oxides (Ga₂O₃ and ZnO) were all about 0.4 eV too shallow (34 to 71% of their depth). HSE06's gaps of GaN and AlN are 8% too narrow, and the other hybrids' 5 to 16% too wide. Oxides' gaps may be further off.", "relaxation_energies": "Missed. 20 were too large by 0.17 eV on average (53% of the measured mean), as an offset and not a factor, and the other hybrids' were larger still. In GaN about 0.07 eV of that comes from how the measured ones are defined. Changes within a host were good to 28%, and those over 0.1 eV had the right sign in 96% of pairs. Ten phonon energies were 37% too low, largely as they leave out the ions beyond the cell.", "light": "Missed. All 16 energies were too low, by 0.45 eV on average (17%; DD-r²SCAN's missed by 12% and HISS's by 11%) and by up to 1.3 in ZnO, though changes over 0.2 eV within a host all had the right sign. Ten widths in GaN were within 11% on average, but their order was unreliable.", "cross_sections": "Missed badly. 30 of 44 got a value. The 16 that release under three times their relaxation energy were off by a median factor of 10, and by up to 10⁵. The other 14 were off by a median factor of about 6,000, and by up to 10¹⁰ or more, nearly all too low, as were all 7 at attractive centres.", "barriers": "Missed. The cross-sections' own had a value for only 11, which missed by 0.02 eV on average, or as much as their size. Of the 16 classical barriers on the curves, 8 were under 0.1 eV, and the rest were 0.12 to 2.3 eV. So a high barrier or a small cross-section here doesn't show that the real capture is slow."}, "known_error": "A random sample, of 69 levels of 25 defects, was repeated in HSE06 in a cell about twice as large, at one k-point. In gaps over 2 eV the levels moved by 0.3% of the gap on average, the relaxation energies by 1.5% of their mean and the barriers by 5% of theirs. In narrower gaps those were 1.3%, 7% and 27%, the last mostly in a few cases. Cross-sections typically moved under twofold, but at worst by over 10⁵ (in Ge). By the later, fuller set of those repeats, about one in nine distances between the minima, and one in seven Huang–Rhys factors, moved by 10% or more. Searching 26 crossings in all coordinates changed their barriers by about 20% of their mean, and lowered 5 by over 0.1 eV. In a small cell, VASP's HSE06 repeated 172 sums of the two relaxation energies to 0.3% of their mean in the wider gaps, and to 0.5% in the narrower. In one more it ended in another electronic state, and was 55% higher. A barrier that rests on an extended curve is rough. Searching 61 defects again, with three times the random moves, found a lower state at 7 of their 183 stable charges (4%).", "definitions": "Q is the mass-weighted distance along the straight line from the higher charge's minimum (x = 0) to the lower's (x = 1). A charge's relaxation energy is its energy at the other's structure above its own minimum. Its phonon energy is from the cell's curvature along Q about that minimum, and its Huang–Rhys factor counts the phonons in its relaxation. A barrier on the curves is the least classical energy at which the two states meet, with the carrier at its band's edge. Tunnelling or a crossing off the line can make a real activation energy far lower, and a repulsive centre's field adds to it. Marcus's is (released − λ)²/4λ, for the mean relaxation energy λ, where the two are within twofold. A capture is inverted if it releases more than the final charge's relaxation energy. Light's energies are vertical ones, between the level and that band's edge. They're given where they lie in the gap and both charges keep the carrier on the defect, and don't show that it glows. A width is at half height, for a Gaussian. It takes one vibration along the line for all those in the cell, and so is narrower than they would give wherever soft and stiff ones both take part. A cross-section is for direct capture by many phonons alone, into one final structure, and is the coefficient over √(3kT/m), with the density-of-states mass. It leaves out capture through excited or hydrogen-like states, other vibrations, Auger capture and light, so a real one can be far larger. The carrier is taken to be in its band, though many oxides trap holes by themselves. A host's atom between the sites, with an empty site beside it, has sometimes just swung aside by about 1 Å, with its bonds whole. A small v is a vacancy.", "notes_with_values_in_HSE06_unless_they_name_another_method": ["In this host HSE06 traps a hole with no defect, about 0.12 eV from its band's edge. So a defect binds one only by as much as its level is deeper than that.", "Some of these results are doubtful; see the notes after them."], "band_gap_eV": {"HSE06": 2.6, "DD-r²SCAN": 3.52, "HISS": 3.55, "r²SCAN": 1.67}, "level_above_valence_band_eV": {"HSE06": 2.16, "DD-r²SCAN": 2.45, "HISS": 2.39, "r²SCAN": 1.58}, "distance_between_the_minima_u½Å": {"HSE06": 1.42, "DD-r²SCAN": 1.43, "HISS": 1.81, "r²SCAN": 1.32}, "longest_move_of_an_atom_Å": {"HSE06": 0.13, "DD-r²SCAN": 0.13, "HISS": 0.21, "r²SCAN": 0.11}, "part_of_each_relaxation_energy_from_ions_beyond_the_cell_eV": 0.22, "states": [{"charge": 2, "net_spin_μB": 1, "structure_in_HSE06": "One Mo lies on a 6-fold site of In, with 6 O at 1.91 to 2.11 Å.", "relaxation_energy_eV": {"HSE06": 0.89, "DD-r²SCAN": 0.94, "HISS": 1.01, "r²SCAN": 0.77}, "phonon_energy_meV": {"HSE06": 54, "DD-r²SCAN": 56, "HISS": 47, "r²SCAN": 53}, "Huang_Rhys_factor": {"HSE06": 15.0, "DD-r²SCAN": 16.0, "HISS": 20.0, "r²SCAN": 14.0}}, {"charge": 1, "net_spin_μB": 2, "structure_in_HSE06": "One Mo lies on a 6-fold site of In, with 6 O at 2.01 to 2.16 Å.", "relaxation_is_a_rough_one_from_an_extended_curve_in": "r²SCAN", "relaxation_energy_eV": {"HSE06": 0.88, "DD-r²SCAN": 0.94, "HISS": 1.08, "r²SCAN": 0.7}, "phonon_energy_meV": {"HSE06": 52, "DD-r²SCAN": 54, "HISS": 46, "r²SCAN": 51}, "Huang_Rhys_factor": {"HSE06": 16.0, "DD-r²SCAN": 17.0, "HISS": 22.0, "r²SCAN": 13.0}}], "electron_capture": {"reaction": "Mo_In(+2) + e⁻ → Mo_In(+1)", "centre": "attractive", "energy_released_eV": {"HSE06": 0.45, "DD-r²SCAN": 1.07, "HISS": 1.15, "r²SCAN": 0.09}, "barrier_rests_on_an_extended_curve_in": "DD-r²SCAN, HISS and r²SCAN", "barrier_on_the_curves_eV": {"HSE06": 0.05, "DD-r²SCAN": 0.0, "HISS": 0.0}, "Marcus's_barrier_eV": {"HSE06": 0.05, "DD-r²SCAN": 0.0, "HISS": 0.0, "r²SCAN": 0.14}, "emitted_light_eV": {"DD-r²SCAN": 0.13, "HISS": 0.07}, "absorbed_light_that_frees_the_carrier_eV": {"HSE06": 1.33, "DD-r²SCAN": 2.01, "HISS": 2.16, "r²SCAN": 0.86}, "doubts_on_the_cross_section": "An attractive centre often captures much faster through its hydrogen-like states.", "direct_multiphonon_cross_section_at_300_K_cm²": {"HSE06": 1.2e-15, "DD-r²SCAN": 8.9e-15, "HISS": 1.4e-14, "r²SCAN": 3.6e-17}, "its_range_among_the_hybrids_in_decades": 1.1, "in_HSE06": {"coupling_eV_per_u½Å": 0.016, "coupling_taken_at": "Mo_In(+1)", "Sommerfeld_factor_at_300_K": 14.0, "coefficient_at_300_K_cm³_per_s": 3e-08, "cross_section_cm²": {"150 K": 1.9e-15, "450 K": 1e-15}, "its_activation_energy_near_300_K_eV": -0.01}}, "hole_capture": {"reaction": "Mo_In(+1) + h⁺ → Mo_In(+2)", "centre": "repulsive", "energy_released_eV": {"HSE06": 2.16, "DD-r²SCAN": 2.45, "HISS": 2.39, "r²SCAN": 1.58}, "barrier_rests_on_an_extended_curve_in": "HSE06, DD-r²SCAN, HISS and r²SCAN", "Marcus's_barrier_eV": {"HSE06": 0.46, "DD-r²SCAN": 0.61, "HISS": 0.44, "r²SCAN": 0.24}, "emitted_light_eV": {"HSE06": 1.27, "DD-r²SCAN": 1.51, "HISS": 1.39, "r²SCAN": 0.81}, "its_width_at_0_K_eV": {"HSE06": 0.52, "DD-r²SCAN": 0.54, "HISS": 0.51, "r²SCAN": 0.49}, "absorbed_light_that_frees_the_carrier_eV": {"DD-r²SCAN": 3.39, "HISS": 3.47}, "doubts_on_the_cross_section": "A point charge overstates the repulsion of so heavy or weakly screened a carrier.", "direct_multiphonon_cross_section_at_300_K_cm²": {"HSE06": "under 1e-24", "DD-r²SCAN": "under 1e-24", "HISS": "under 1e-24", "r²SCAN": 4.4e-24}, "in_HSE06": {"coupling_eV_per_u½Å": 0.0032, "coupling_taken_at": "Mo_In(+2)", "Sommerfeld_factor_at_300_K": 3.1e-06}}, "agreement_between_methods": {"the_level_lies": {"in the gap's upper half": "HSE06, DD-r²SCAN, HISS and r²SCAN"}, "the_lower_barrier_on_the_curves_is": {"the electron's": "HSE06, DD-r²SCAN, HISS and r²SCAN"}, "the_electron's_capture_is": {"not inverted": "HSE06 and r²SCAN", "inverted": "DD-r²SCAN and HISS"}, "the_hole's_capture_is": {"inverted": "HSE06, DD-r²SCAN, HISS and r²SCAN"}, "range_of_λ_among_the_hybrids_as_percent_of_its_mean": 17}, "atoms_in_HSE06": {"orbital_that_takes_the_carrier": "By Löwdin's projections at x = 0.5 and one k-point, which can make like atoms differ, it has 70% on Mo1 (mostly d), 6% on O1 (mostly p) and 5% on O2 (mostly p), and 1% on the half of the atoms that is furthest from the defect.", "bonds_and_near_distances_that_change_most_Å_from_+2_to_+1": ["In1–O1 2.395 → 2.263", "O2–In2 2.375 → 2.263", "O1–Mo1 1.908 → 2.009", "O2–Mo1 1.922 → 2.009", "In4–O1 2.366 → 2.284", "O2–In3 2.357 → 2.284"], "columns": "atom | place at x = 0, in Å from the defect's middle | move to x = 1, in Å | moments at x = 0 and 1, in μB | Bader charges likewise", "nearest_atoms": ["Mo1 | 0.00 0.00 0.00 | 0.00 0.00 0.00 | 0.78 1.62 | 2.65 2.34", "O1 | -1.43 -0.83 0.96 | -0.02 -0.09 0.10 | 0.03 0.05 | -1.22 -1.29", "O2 | -1.43 0.84 -0.97 | -0.02 0.08 -0.08 | 0.03 0.05 | -1.23 -1.29", "O3 | 0.69 -1.18 -1.40 | 0.01 -0.04 -0.03 | 0.04 0.03 | -1.23 -1.27", "O4 | 0.69 1.18 1.40 | 0.01 0.04 0.03 | 0.04 0.03 | -1.23 -1.27", "O5 | 1.17 -1.34 1.12 | 0.05 -0.02 0.03 | 0.00 0.02 | -1.28 -1.29", "O6 | 1.17 1.35 -1.12 | 0.05 0.02 -0.03 | 0.00 0.02 | -1.28 -1.29", "In1 | -0.31 -2.21 2.57 | -0.01 0.01 -0.02 | 0.00 0.02 | 1.98 1.97", "In2 | -0.31 2.21 -2.57 | 0.00 -0.01 0.02 | 0.00 0.02 | 1.98 1.97", "In3 | -2.89 2.57 -0.32 | 0.02 -0.01 -0.02 | 0.01 0.01 | 1.98 1.97", "In4 | -2.90 -2.57 0.31 | 0.03 0.02 0.02 | 0.00 0.01 | 1.98 1.97"]}, "curves_in_HSE06": {"columns": "x | Q in u½Å | the cell's energy in eV above its own minimum, of Mo_In(+2) | of Mo_In(+1). Brackets mark a point that the curve leaves out, as one charge's electrons are changing their state there or before it, and a dash one that wasn't obtained.", "points": ["-2.61 | -3.70 | (4.266) | –", "-1.36 | -1.93 | (1.348) | –", "-0.91 | -1.29 | 0.611 | –", "-0.45 | -0.64 | 0.147 | (0.788)", "0.00 | 0.00 | 0.000 | 0.654", "0.25 | 0.35 | 0.043 | 0.369", "0.50 | 0.71 | 0.170 | 0.164", "0.75 | 1.06 | 0.379 | 0.041", "1.00 | 1.42 | 0.665 | 0.000", "1.46 | 2.07 | (1.329) | 0.139", "1.96 | 2.78 | – | 0.599", "2.47 | 3.50 | – | 1.400", "3.01 | 4.26 | – | 2.602"]}, "host_crystal": {"primitive_cell_Å": ["5.0785 5.0785 5.0785", "5.0785 -5.0785 -5.0785", "-5.0785 5.0785 -5.0785"], "supercell_matrix": [[-1, 1, 0], [-1, -1, -2], [-1, -2, -1]], "nearest_image_Å": 14.4, "means_over_directions_in_r²SCAN": {"optical_permittivity": 4.31, "static_permittivity": 10.5, "mean_longitudinal_optical_phonon_meV": 70}, "masses_of_one_band_and_valley_in_HSE06": {"electron": {"density_of_states": 0.22, "harmonic_mean": 0.22}, "hole": {"density_of_states": 5.0, "harmonic_mean": 4.4}}}, "notes_on_the_results": {"notes_with_values_in_HSE06_unless_they_name_another_method": ["This Mo_In(+2) lies 0.15 eV above the lowest that was found at that charge, and so is metastable. The level between the two charges' lowest states is at 2.31 eV from the valence band's edge."]}, "run_times": ["HSE06 relaxation and search for lower electronic states in our DFT code, 3 runs (160 atoms): 30 to 41 s each on one H200.", "HSE06 relaxation and search for lower electronic states in our DFT code (160 atoms): 38 s on one H100.", "HSE06 in our DFT code: both charges' relaxations, the points of both curves, and the searches for lower electronic states (160 atoms): 286 s on one H200.", "HSE06 relaxation of the perfect supercell, and band edges in the primitive cell, in our DFT code (160 atoms): 18 s on one H200.", "HSE06 electron–phonon couplings with the band edges in our DFT code (160 atoms): 299 s on one H200.", "DD-r²SCAN in our DFT code: both charges' relaxations, the points of both curves, and the searches for lower electronic states (160 atoms): 327 s on one H200.", "DD-r²SCAN relaxation of the perfect supercell, and band edges in the primitive cell, in our DFT code (160 atoms): 17 s on one H100.", "HISS in our DFT code: both charges' relaxations, the points of both curves, and the searches for lower electronic states (160 atoms): 320 s on one H200.", "HISS relaxation of the perfect supercell, and band edges in the primitive cell, in our DFT code (160 atoms): 38 s on one H200.", "r²SCAN in our DFT code: both charges' relaxations, the points of both curves, and the searches for lower electronic states (160 atoms): 1,303 s on 32 vCPUs (Intel Xeon).", "r²SCAN relaxation of the perfect supercell, and band edges in the primitive cell, in our DFT code (160 atoms): 28 s on 32 vCPUs (AMD EPYC)."]}